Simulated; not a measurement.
{"formula": "W3MoTe6Se2", "space_group": "P-6m2", "property": "relaxed structure and formation energy", "method": {"name": "r²SCAN+rVV10", "program": "our DFT code", "known_error": "On layered crystals in our tests, it missed measured formation enthalpies by 0.08 eV per atom and volumes by 1.9% on average. Its competing phases and elements may have used any of our builds. Put on one zero, their energies agreed within 0.13 meV per atom in nine of ten, but about one magnetic run in fifty ended in another state."}, "notes": ["A learned potential took the relaxation's first steps, and DFT finished it. No distortion of lower symmetry was looked for, except any that an order of spins or orbitals brings, so the crystal may be unstable against one.", "The values with spin–orbit coupling rest on a further run, with no atom moved. All the others leave it out. In our tests on six compounds, our DFT code and VASP differed by 0.01 eV per atom on average in the coupling's effect on the formation energy.", "The hull is built from a list of measured and predicted phases of these elements, in the same method. Most of those were relaxed by a learned potential and then loosely by DFT, which in a few left the potential's cell as it was.", "In our tests the cohesive energies of 22 transition metals missed by 0.4 eV per atom on average, and a compound carries its elements' errors in proportion.", "A label such as W1 counts that element's sites, in the structure's order.", "The formation energy is relative to bcc W, bcc Mo, trigonal Te and trigonal Se.", "Its two gaps alone don't show whether spin–orbit coupling has inverted the bands.", "With spin–orbit coupling a gap in r²SCAN+rVV10 is usually too narrow, unless the bands are inverted, so it needn't be nearer the real one than the gap without."], "caution": "Some of these results are doubtful; see the notes after them.", "values": {"formation_energy_eV_per_atom": -0.246, "energy_above_hull_meV_per_atom": 41, "cohesive_energy_eV_per_atom": 4.55, "band_gap_eV": 0.39, "gap_is_direct": true, "least_direct_gap_eV": 0.39, "density_g_per_cm3": 8.94, "volume_Å3_per_atom": 24.32, "magnetic_order": "none", "formation_energy_with_spin_orbit_eV_per_atom": -0.222, "band_gap_with_spin_orbit_eV": 0.14, "least_direct_gap_with_spin_orbit_eV": 0.14, "dimensions_of_bonding": 2, "is_polar": false, "nearest_neighbours_Å": {"W–Se": 2.57, "Mo–Te": 2.71, "W–Te": 2.71}, "neighbours": {"W1": "6 Se at 2.57 Å and 6 W at 3.47 Å [WSe₆ trigonal prism]", "W2": "6 Te at 2.71 Å and 6 W at 3.47 Å [WTe₆ trigonal prism]", "Mo": "6 Te at 2.71 Å [MoTe₆ trigonal prism]", "Te1 and Te2": "3 W at 2.71 Å", "Te3": "3 Mo at 2.71 Å", "Se": "3 W at 2.57 Å"}, "shortest_distances_of_other_pairs_Å": {"Mo–Mo": 3.47}, "lowest_mixture_of_other_formulas": [{"formula": "WTe2", "space_group": "Pmn2_1", "share_of_atoms": 0.5, "formation_energy_eV_per_atom": -0.115, "structure_is_from": "the Materials Project"}, {"formula": "MoTe2", "space_group": "P6_3/mmc", "share_of_atoms": 0.25, "formation_energy_eV_per_atom": -0.306, "structure_is_from": "the Materials Project"}, {"formula": "WSe2", "space_group": "P6_3/mmc", "share_of_atoms": 0.25, "formation_energy_eV_per_atom": -0.614, "structure_is_from": "the Materials Project"}], "energy_above_that_mixture_meV_per_atom": 41}, "structure": {"cell": {"a": 3.474, "c": 27.927}, "sites": [["W", "1a", 0, 0, 0], ["W", "2h", "1/3", "2/3", 0.2433], ["Mo", "1b", 0, 0, 0.5], ["Te", "2g", 0, 0, 0.178], ["Te", "2g", 0, 0, 0.3087], ["Te", "2h", "1/3", "2/3", 0.4348], ["Se", "2h", "1/3", "2/3", 0.0576]], "relaxed_in": "r²SCAN+rVV10", "before_relaxation": {"source": "a calculated one from the Alexandria database", "space_group": "P-6m2", "cell": {"a": 3.493, "c": 29.526}, "sites": [["W", "1a", 0, 0, 0], ["W", "2h", "1/3", "2/3", 0.2455], ["Mo", "1b", 0, 0, 0.5], ["Te", "2g", 0, 0, 0.1831], ["Te", "2g", 0, 0, 0.308], ["Te", "2h", "1/3", "2/3", 0.4379], ["Se", "2h", "1/3", "2/3", 0.055]]}}, "notes_on_the_results": {"notes": ["With a gap as narrow as this crystal's, r²SCAN+rVV10 can put the wrong valley lowest, as it does in Ge.", "Through its 6 Se, W1 shares edges with 6 W. Through its 6 Te, W2 shares edges with 6 W. Through its 6 Te, Mo shares edges with 6 Mo.", "The strongest bonds, judged by their lengths, form layers, and the shortest contact between those is Te–Se at 3.92 Å.", "Another structure of this formula, one from the Materials Project in space group P3m1, lies 21 meV per atom above the crystal.", "No moments survive from a start with parallel spins.", "The band gap is direct, at K.", "In r²SCAN+rVV10, a gap as narrow as this crystal's is often half the real one, or less."]}, "run_times": {"relaxation_and_ground_state": ["The learned potential PET-MAD, first guess at the structure, which DFT may not use (12 atoms): 11 s on 4 vCPUs (AMD EPYC).", "Our DFT code, r²SCAN+rVV10 single point, 5 runs (12 atoms): from 11 s (49 k-points, light settings) to 26 s (216 k-points) on 4 vCPUs (AMD EPYC), summing to 94 s.", "Our DFT code, r²SCAN+rVV10 relaxation, 3 runs (12 atoms): from 9 s (81 k-points, 7 steps) to 19 s (162 k-points, 2 steps) on 16 vCPUs (AMD EPYC), summing to 42 s.", "Our DFT code, r²SCAN+rVV10 single point with band energies (12 atoms, 162 k-points, bands at 62 k-points): 16 s on 16 vCPUs (AMD EPYC).", "Our DFT code, r²SCAN+rVV10 single point with band energies (12 atoms, 162 k-points, bands at 4 k-points): 22 s on 4 vCPUs (AMD EPYC).", "Our DFT code, r²SCAN+rVV10+SOC single point with band energies, 2 runs (12 atoms, 49 k-points): 11 s (with a search for the band edges over many further k-points) and 19 s (bands at 8 k-points) on 16 vCPUs (AMD EPYC).", "Together these used 32 vCPU-minutes."]}}